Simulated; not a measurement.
{"material": "CoAl with Bi on 3 of 10 Al sites", "family": "alloyed compounds of solder joints and wire bonds", "design": {"compound": "CoAl", "pad_additive": "none", "pad_percent": 50, "solder_additive": "Bi", "solder_percent": 30}, "formula": "Co10Al7Bi3", "started_from": "a structure of the plain compound from a list of calculated crystals, which a learned potential may have relaxed", "space_group_of_that_start": "Pm-3m", "method": "r²SCAN, at 0 K, with the cell and atoms relaxed and without spin–orbit coupling", "check_against_measurements": {"summary": "For plain compounds the change of volume passed its check against diffraction, where differences between two missed by 1.6 percentage points (root mean square, 106 crystals), or 2.1 for those of Fe and Co (19). So did an additive's effect on it in alloys without Fe or Co, missing by 0.8 in 10 series. The heat was compared with calorimetry on 52 crystals, and on 11 additions, whose effects it missed by 3.7 kJ for each mole of atoms, against a bar of 2.5, and the energy above rivals is unchecked.", "properties": {"change of volume": {"bar": "missed, with an error in an additive's effect of 1.01 percentage points in alloys with Fe or Co, the only ones that missed, against a bar of 1 and 1.7 for predicting no change", "least_change_taken_as_resolved": "2.2 percentage points"}, "heat of reaction": {"bar": "missed, with an error in a change of 11 kJ for each mole of atoms, against a bar of 8 and 27 for predicting no change", "least_change_taken_as_resolved": "11.1 kJ/mol of atoms"}}}, "warnings": "The compound is in the lowest of the ordered structures that were tried, which isn't always the one that is known, and it may form only when hot or under pressure. Most measured compounds of Cu, Ni, Fe and Co give out more heat than is calculated, so a positive heat needn't mean that one doesn't form. The rivals are the elements and a list of binary compounds, calculated in the same way, with no solid solutions or ternary compounds. Phonons aren't tested.", "volume_change_on_forming_from_the_solid_elements_percent": -17.57, "heat_of_formation_kJ_per_mole_of_atoms": -1.37, "energy_above_its_rivals_kJ_per_mole_of_atoms": 35.2, "rivals_lowest_mixture_by_shares_of_the_atoms": {"Co": 0.15, "Bi": 0.15, "CoAl": 0.7}, "largest_move_of_an_atom_on_relaxing_angstrom": 0.22, "largest_strain_of_the_cells_shape_percent": 4.1, "passes_the_test_of_stability": false, "test_of_stability": "On relaxing, no atom moves by over 0.6 Å and the cell's shape strains by at most 12%. The crystal also lies at most 5 kJ for each mole of atoms above its rivals, or, if the compound without additives already lies above its own rivals, at most 5 kJ more than that.", "volume_cubic_angstrom_per_atom": 13.527, "density_g_per_cm3": 8.624, "structure_before_relaxing": {"cell_angstrom": [[6.7897, 0.0, 0.0], [-2.7159, 6.2229, 0.0], [-1.3579, -0.5927, 6.6261]], "symbols": ["Al", "Co", "Al", "Co", "Al", "Co", "Al", "Co", "Al", "Co", "Bi", "Co", "Bi", "Co", "Al", "Co", "Al", "Co", "Bi", "Co"], "fractional_positions": [[0.0, 0.9, 0.7], [0.75, 0.1, 0.55], [0.0, 0.1, 0.3], [0.75, 0.3, 0.15], [0.5, 0.9, 0.2], [0.25, 0.1, 0.05], [-0.0, 0.3, 0.9], [0.75, 0.5, 0.75], [0.5, 0.1, 0.8], [0.25, 0.3, 0.65], [-0.0, 0.5, 0.5], [0.75, 0.7, 0.35], [0.5, 0.3, 0.4], [0.25, 0.5, 0.25], [0.0, 0.7, 0.1], [0.75, 0.9, 0.95], [0.5, 0.5, 0.0], [0.25, 0.7, 0.85], [0.5, 0.7, 0.6], [0.25, 0.9, 0.45]]}, "structure_after_relaxing": {"cell_angstrom": [[6.5576, 0.1176, 0.1159], [-2.5144, 6.1169, 0.0574], [-1.2078, -0.4971, 6.6662]], "symbols": ["Al", "Co", "Al", "Co", "Al", "Co", "Al", "Co", "Al", "Co", "Bi", "Co", "Bi", "Co", "Al", "Co", "Al", "Co", "Bi", "Co"], "fractional_positions": [[0.02792, 0.92285, 0.7213], [0.77708, 0.11185, 0.56814], [-0.02792, 0.07715, 0.2787], [0.74828, 0.29697, 0.14255], [0.48452, 0.88389, 0.17094], [0.24026, 0.09143, 0.04309], [0.00422, 0.29737, 0.91454], [0.76138, 0.49967, 0.77779], [0.51548, 0.11611, 0.82906], [0.25773, 0.2933, 0.67539], [-0.0, 0.5, 0.5], [0.74227, 0.7067, 0.32461], [0.47335, 0.27438, 0.38828], [0.23862, 0.50033, 0.22221], [-0.00422, 0.70263, 0.08546], [0.75974, 0.90857, 0.95691], [0.5, 0.5, 0.0], [0.25172, 0.70303, 0.85745], [0.52665, 0.72562, 0.61172], [0.22292, 0.88815, 0.43186]]}, "additives_sites": "One ordered arrangement, the lowest that the learned potential PET-MAD found on relaxing candidates. It also gave the starting volume.", "moments_from_a_parallel_start_bohr_magnetons": [-0.04, 0.99, -0.04, 0.92, -0.04, 0.81, -0.04, 0.94, -0.04, 0.96, -0.0, 0.96, 0.01, 0.94, -0.04, 0.81, -0.04, 0.92, 0.01, 0.99], "unused_percentage": "Where the design's additive is \"none\", nothing is added, and the percentage beside it has no effect.", "run_times": ["search of arrangements with the learned potential PET-MAD (20 atoms): 64 s on 16 vCPUs (Intel Xeon).", "r²SCAN relaxation of the cell (20 atoms): 568 s on 16 vCPUs (AMD EPYC).", "r²SCAN relaxation of the cell (20 atoms): 726 s on 60 vCPUs (AMD EPYC)."]}